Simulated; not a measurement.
{"material": "amorphous Al₀.₈Mg₀.₂O₁.₄ on 4H-SiC", "family": "amorphous insulators on GaN and silicon carbide", "design": {"channel": "4H-SiC", "host": "Al", "guest": "Mg", "share": 0.2, "nitrogen": 0}, "what": "one periodic stack of amorphous Al₀.₈Mg₀.₂O₁.₄ and 4H-SiC(0001), with two interfaces", "formula": "Al40Mg10C120H24O82Si120", "method": "Quenched from the melt with the learned potential PET-MAD, and partly relaxed in r²SCAN with the channel's inner planes held. The barriers use this stack's line-up, HSE06 edges for the channel, and dielectric-dependent PBE0 edges for the vibrating glass. The channel is two mirrored halves, whose backs are capped with hydrogen and face each other across a gap.", "check_against_measurements": {"summary": "Barriers for holes were compared with 18 photoemission values from three groups, mostly of simple oxides on GaN. A change of insulator within one group's values was 0.63 eV off, against 1.03 eV for predicting no change, but among the metal oxides alone it was hardly better than predicting no change. Barriers for electrons failed the same check (1.6 eV off, no better than no change), and oxynitrides, the interface's own dipole and the other properties are unchecked.", "properties": {"barrier for holes": {"bar": "missed, with an error in a change of 0.63 eV, where 0.5 was allowed and predicting no change gives 1.03", "least_change_taken_as_resolved": "0.65 eV"}}, "failed": {"barrier for electrons": "an error in a change of 1.63 eV, against a bar of 0.50 and 1.60 for predicting no change"}}, "known_limit": "Against 12 measured cases on GaN and SiC, ten of this method's conduction edges were within about 0.8 eV, as often high as low. MgO's was about 3 eV too low, and that of an oxide of Al and Ti 1.5 eV too high. So a change in the barrier for electrons between insulators was no better than predicting none.", "caveats": ["By our own rule, a cell is partly crystallised if its cations' strongest Bragg peak is over half a perfect crystal's. Glassy ones have 0.15 to 0.4 of it, and some lie between.", "The hybrid's gaps of these glasses can miss those of real films by about 2 eV either way. Silica's is 9.9 eV against a measured 8.9 (Afanas'ev and Stesmans, 2000), and MgO's barriers on GaN are 2.3 eV for holes and 0.1 for electrons, against a measured 1.2 and 2.8 (Supardan and colleagues, 2019)."], "against_photoemission": "This very pair wasn't compared. In the check's Al₂O₃ on 4H-SiC, the insulator's conduction edge over the channel's valence edge is 0.82 eV below one group's measured value, and the barrier for holes is 0.71 eV above one group's measured value. This design may miss by another amount.", "quench_ps": 13.8, "partly_crystallised": false, "strongest_bragg_peak_of_the_cations": 0.256, "barriers_ev": {"electrons": 1.028, "holes": 2.817}, "r2scan_gap_at_one_k_point_ev": 3.077, "largest_force_left_ev_angstrom": 0.074, "structure_from_learned_potential": {"lattice_angstrom": [[9.228, 5.328, 0.0], [-9.228, 5.328, 0.0], [0.0, 0.0, 44.946]], "sites_fractional": [["Si", 0.0018, 0.5022, 0.6112], ["Si", 0.1677, 0.8382, 0.6113], ["Si", 0.9995, 0.0041, 0.6104], ["Si", 0.169, 0.3362, 0.6108], ["Si", 0.3364, 0.6736, 0.6096], ["Si", 0.3336, 0.1678, 0.6092], ["Si", 0.5009, 0.5076, 0.6095], ["Si", 0.6665, 0.836, 0.6095], ["Si", 0.5019, 0.0039, 0.6088], ["Si", 0.666, 0.3376, 0.6081], ["Si", 0.8335, 0.6686, 0.61], ["Si", 0.8359, 0.1716, 0.6095], ["C", 0.1665, 0.6693, 0.597], ["C", 0.3339, 0.0025, 0.5953], ["C", 0.1673, 0.1687, 0.5965], ["C", 0.3338, 0.5034, 0.5963], ["C", 0.5024, 0.8378, 0.5952], ["C", 0.499, 0.3382, 0.5958], ["C", 0.6674, 0.6702, 0.5954], ["C", 0.8333, 0.0033, 0.5962], ["C", 0.6698, 0.1723, 0.5955], ["C", 0.8354, 0.5021, 0.5961], ["C", 0.9996, 0.8369, 0.5968], ["C", 0.0028, 0.3369, 0.5964], ["Si", 0.1663, 0.667, 0.5543], ["Si", 0.3329, 1.0, 0.5537], ["Si", 0.1666, 0.1667, 0.554], ["Si", 0.3333, 0.5004, 0.5539], ["Si", 0.5003, 0.834, 0.5535], ["Si", 0.4996, 0.3343, 0.5535], ["Si", 0.6666, 0.6673, 0.5536], ["Si", 0.8332, 0.0003, 0.5538], ["Si", 0.6675, 0.1678, 0.5534], ["Si", 0.8341, 0.5003, 0.5538], ["Si", 1.0, 0.8341, 0.5543], ["Si", 0.0006, 0.3342, 0.554], ["C", 0.1667, 0.5, 0.5398], ["C", 0.3333, 0.8333, 0.5398], ["C", 0.1667, 1.0, 0.5398], ["C", 0.3333, 0.3333, 0.5398], ["C", 0.5, 0.6667, 0.5398], ["C", 0.5, 0.1667, 0.5398], ["C", 0.6667, 0.5, 0.5398], ["C", 0.8333, 0.8333, 0.5398], ["C", 0.6667, 1.0, 0.5398], ["C", 0.8333, 0.3333, 0.5398], ["C", 0.0, 0.6667, 0.5398], ["C", 0.0, 0.1667, 0.5398], ["Si", 0.1667, 0.5, 0.4977], ["Si", 0.3333, 0.8333, 0.4977], ["Si", 0.1667, 1.0, 0.4977], ["Si", 0.3333, 0.3333, 0.4977], ["Si", 0.5, 0.6667, 0.4977], ["Si", 0.5, 0.1667, 0.4977], ["Si", 0.6667, 0.5, 0.4977], ["Si", 0.8333, 0.8333, 0.4977], ["Si", 0.6667, 1.0, 0.4977], ["Si", 0.8333, 0.3333, 0.4977], ["Si", 0.0, 0.6667, 0.4977], ["Si", 0.0, 0.1667, 0.4977], ["C", 0.1667, 0.6667, 0.4836], ["C", 0.3333, 0.0, 0.4836], ["C", 0.1667, 0.1667, 0.4836], ["C", 0.3333, 0.5, 0.4836], ["C", 0.5, 0.8333, 0.4836], ["C", 0.5, 0.3333, 0.4836], ["C", 0.6667, 0.6667, 0.4836], ["C", 0.8333, 0.0, 0.4836], ["C", 0.6667, 0.1667, 0.4836], ["C", 0.8333, 0.5, 0.4836], ["C", 0.0, 0.8333, 0.4836], ["C", 0.0, 0.3333, 0.4836], ["Si", 0.1667, 0.6667, 0.4416], ["Si", 0.3333, 0.0, 0.4416], ["Si", 0.1667, 0.1667, 0.4416], ["Si", 0.3333, 0.5, 0.4416], ["Si", 0.5, 0.8333, 0.4416], ["Si", 0.5, 0.3333, 0.4416], ["Si", 0.6667, 0.6667, 0.4416], ["Si", 0.8333, 0.0, 0.4416], ["Si", 0.6667, 0.1667, 0.4416], ["Si", 0.8333, 0.5, 0.4416], ["Si", 0.0, 0.8333, 0.4416], ["Si", 0.0, 0.3333, 0.4416], ["C", 1.0, 0.5, 0.4278], ["C", 0.1667, 0.8333, 0.4278], ["C", 0.0, 0.0, 0.4278], ["C", 0.1667, 0.3333, 0.4278], ["C", 0.3333, 0.6667, 0.4278], ["C", 0.3333, 0.1667, 0.4278], ["C", 0.5, 0.5, 0.4278], ["C", 0.6667, 0.8333, 0.4278], ["C", 0.5, 1.0, 0.4278], ["C", 0.6667, 0.3333, 0.4278], ["C", 0.8333, 0.6667, 0.4278], ["C", 0.8333, 0.1667, 0.4278], ["Si", 1.0, 0.5, 0.3856], ["Si", 0.1667, 0.8333, 0.3856], ["Si", 0.0, 0.0, 0.3856], ["Si", 0.1667, 0.3333, 0.3856], ["Si", 0.3333, 0.6667, 0.3856], ["Si", 0.3333, 0.1667, 0.3856], ["Si", 0.5, 0.5, 0.3856], ["Si", 0.6667, 0.8333, 0.3856], ["Si", 0.5, 1.0, 0.3856], ["Si", 0.6667, 0.3333, 0.3856], ["Si", 0.8333, 0.6667, 0.3856], ["Si", 0.8333, 0.1667, 0.3856], ["C", 0.1667, 0.6667, 0.3716], ["C", 0.3333, 0.0, 0.3716], ["C", 0.1667, 0.1667, 0.3716], ["C", 0.3333, 0.5, 0.3716], ["C", 0.5, 0.8333, 0.3716], ["C", 0.5, 0.3333, 0.3716], ["C", 0.6667, 0.6667, 0.3716], ["C", 0.8333, 0.0, 0.3716], ["C", 0.6667, 0.1667, 0.3716], ["C", 0.8333, 0.5, 0.3716], ["C", 0.0, 0.8333, 0.3716], ["C", 0.0, 0.3333, 0.3716], ["H", 0.1667, 0.6667, 0.3478], ["H", 0.3333, 0.0, 0.3478], ["H", 0.1667, 0.1667, 0.3478], ["H", 0.3333, 0.5, 0.3478], ["H", 0.5, 0.8333, 0.3478], ["H", 0.5, 0.3333, 0.3478], ["H", 0.6667, 0.6667, 0.3478], ["H", 0.8333, 0.0, 0.3478], ["H", 0.6667, 0.1667, 0.3478], ["H", 0.8333, 0.5, 0.3478], ["H", 0.0, 0.8333, 0.3478], ["H", 0.0, 0.3333, 0.3478], ["Si", 0.9956, 0.4965, 0.0006], ["Si", 0.168, 0.8286, 0.9976], ["Si", 0.0031, 0.0026, 0.9997], ["Si", 0.1645, 0.3349, 0.0011], ["Si", 0.3292, 0.6663, 0.9979], ["Si", 0.3268, 0.1717, 0.001], ["Si", 0.5054, 0.5052, 0.9984], ["Si", 0.6654, 0.8382, 0.999], ["Si", 0.5007, 0.0041, 0.0006], ["Si", 0.6665, 0.3393, 0.0008], ["Si", 0.8368, 0.671, 0.0012], ["Si", 0.8357, 0.1705, 0.0005], ["C", 0.1652, 0.6649, 0.0135], ["C", 0.3316, 0.0021, 0.0123], ["C", 0.1635, 0.1686, 0.0153], ["C", 0.3362, 0.503, 0.0122], ["C", 0.4968, 0.8342, 0.0132], ["C", 0.4983, 0.3363, 0.014], ["C", 0.6682, 0.6719, 0.0133], ["C", 0.8342, 0.0017, 0.0132], ["C", 0.668, 0.171, 0.0139], ["C", 0.8321, 0.5025, 0.0148], ["C", 0.0047, 0.8362, 0.0131], ["C", 0.9991, 0.3337, 0.0151], ["Si", 0.1667, 0.6666, 0.0556], ["Si", 0.3326, 0.9998, 0.0555], ["Si", 0.1659, 0.1668, 0.0567], ["Si", 0.3344, 0.501, 0.0554], ["Si", 0.4991, 0.8331, 0.0556], ["Si", 0.4996, 0.3342, 0.0561], ["Si", 0.6666, 0.6676, 0.0558], ["Si", 0.8336, 0.0002, 0.0558], ["Si", 0.6671, 0.1676, 0.0562], ["Si", 0.8331, 0.5003, 0.0564], ["Si", 0.0013, 0.8339, 0.0557], ["Si", 0.9997, 0.3331, 0.0566], ["C", 0.1667, 0.5, 0.0699], ["C", 0.3333, 0.8333, 0.0699], ["C", 0.1667, 1.0, 0.0699], ["C", 0.3333, 0.3333, 0.0699], ["C", 0.5, 0.6667, 0.0699], ["C", 0.5, 0.1667, 0.0699], ["C", 0.6667, 0.5, 0.0699], ["C", 0.8333, 0.8333, 0.0699], ["C", 0.6667, 1.0, 0.0699], ["C", 0.8333, 0.3333, 0.0699], ["C", 0.0, 0.6667, 0.0699], ["C", 0.0, 0.1667, 0.0699], ["Si", 0.1667, 0.5, 0.112], ["Si", 0.3333, 0.8333, 0.112], ["Si", 0.1667, 1.0, 0.112], ["Si", 0.3333, 0.3333, 0.112], ["Si", 0.5, 0.6667, 0.112], ["Si", 0.5, 0.1667, 0.112], ["Si", 0.6667, 0.5, 0.112], ["Si", 0.8333, 0.8333, 0.112], ["Si", 0.6667, 1.0, 0.112], ["Si", 0.8333, 0.3333, 0.112], ["Si", 0.0, 0.6667, 0.112], ["Si", 0.0, 0.1667, 0.112], ["C", 0.1667, 0.6667, 0.1261], ["C", 0.3333, 0.0, 0.1261], ["C", 0.1667, 0.1667, 0.1261], ["C", 0.3333, 0.5, 0.1261], ["C", 0.5, 0.8333, 0.1261], ["C", 0.5, 0.3333, 0.1261], ["C", 0.6667, 0.6667, 0.1261], ["C", 0.8333, 0.0, 0.1261], ["C", 0.6667, 0.1667, 0.1261], ["C", 0.8333, 0.5, 0.1261], ["C", 0.0, 0.8333, 0.1261], ["C", 0.0, 0.3333, 0.1261], ["Si", 0.1667, 0.6667, 0.1681], ["Si", 0.3333, 0.0, 0.1681], ["Si", 0.1667, 0.1667, 0.1681], ["Si", 0.3333, 0.5, 0.1681], ["Si", 0.5, 0.8333, 0.1681], ["Si", 0.5, 0.3333, 0.1681], ["Si", 0.6667, 0.6667, 0.1681], ["Si", 0.8333, 0.0, 0.1681], ["Si", 0.6667, 0.1667, 0.1681], ["Si", 0.8333, 0.5, 0.1681], ["Si", 0.0, 0.8333, 0.1681], ["Si", 0.0, 0.3333, 0.1681], ["C", 1.0, 0.5, 0.1819], ["C", 0.1667, 0.8333, 0.1819], ["C", 0.0, 0.0, 0.1819], ["C", 0.1667, 0.3333, 0.1819], ["C", 0.3333, 0.6667, 0.1819], ["C", 0.3333, 0.1667, 0.1819], ["C", 0.5, 0.5, 0.1819], ["C", 0.6667, 0.8333, 0.1819], ["C", 0.5, 1.0, 0.1819], ["C", 0.6667, 0.3333, 0.1819], ["C", 0.8333, 0.6667, 0.1819], ["C", 0.8333, 0.1667, 0.1819], ["Si", 1.0, 0.5, 0.2241], ["Si", 0.1667, 0.8333, 0.2241], ["Si", 0.0, 0.0, 0.2241], ["Si", 0.1667, 0.3333, 0.2241], ["Si", 0.3333, 0.6667, 0.2241], ["Si", 0.3333, 0.1667, 0.2241], ["Si", 0.5, 0.5, 0.2241], ["Si", 0.6667, 0.8333, 0.2241], ["Si", 0.5, 1.0, 0.2241], ["Si", 0.6667, 0.3333, 0.2241], ["Si", 0.8333, 0.6667, 0.2241], ["Si", 0.8333, 0.1667, 0.2241], ["C", 0.1667, 0.6667, 0.2381], ["C", 0.3333, 0.0, 0.2381], ["C", 0.1667, 0.1667, 0.2381], ["C", 0.3333, 0.5, 0.2381], ["C", 0.5, 0.8333, 0.2381], ["C", 0.5, 0.3333, 0.2381], ["C", 0.6667, 0.6667, 0.2381], ["C", 0.8333, 0.0, 0.2381], ["C", 0.6667, 0.1667, 0.2381], ["C", 0.8333, 0.5, 0.2381], ["C", 0.0, 0.8333, 0.2381], ["C", 0.0, 0.3333, 0.2381], ["H", 0.1667, 0.6667, 0.2619], ["H", 0.3333, 0.0, 0.2619], ["H", 0.1667, 0.1667, 0.2619], ["H", 0.3333, 0.5, 0.2619], ["H", 0.5, 0.8333, 0.2619], ["H", 0.5, 0.3333, 0.2619], ["H", 0.6667, 0.6667, 0.2619], ["H", 0.8333, 0.0, 0.2619], ["H", 0.6667, 0.1667, 0.2619], ["H", 0.8333, 0.5, 0.2619], ["H", 0.0, 0.8333, 0.2619], ["H", 0.0, 0.3333, 0.2619], ["O", 0.3384, 0.6813, 0.7596], ["O", 0.5131, 0.0251, 0.6444], ["Al", 0.4995, 0.1634, 0.6611], ["O", 0.4327, 0.0173, 0.7508], ["Al", 0.1486, 0.1786, 0.9444], ["Al", 0.4487, 0.1756, 0.7727], ["Mg", 0.4749, 0.1724, 0.948], ["O", 0.8288, 0.1678, 0.963], ["O", 0.2197, 0.2424, 0.7039], ["O", 0.5474, 0.7436, 0.7035], ["Al", 0.9578, 0.3159, 0.7373], ["Al", 0.7585, 0.3477, 0.8393], ["O", 0.3146, 0.5417, 0.6932], ["Al", 0.1673, 0.3999, 0.8987], ["Al", 0.6668, 0.5072, 0.6635], ["O", 0.9268, 0.061, 0.86], ["Al", 0.0954, 0.525, 0.842], ["Mg", 0.9247, 0.5317, 0.8972], ["O", 0.5429, 0.9246, 0.7942], ["Al", 0.6945, 0.5194, 0.9456], ["O", 0.7481, 0.2515, 0.8058], ["Mg", 0.6656, 0.1412, 0.7151], ["Al", 0.2122, 0.6912, 0.9305], ["O", 0.6747, 0.4514, 0.8437], ["Al", 0.6532, 0.2158, 0.899], ["Mg", 0.7495, 0.0553, 0.8714], ["O", 0.8139, 0.3399, 0.9161], ["O", 0.1968, 0.1226, 0.91], ["O", 0.6663, 0.1875, 0.8612], ["Al", 0.9485, 0.9422, 0.8323], ["Al", 0.8997, 0.3314, 0.671], ["O", 0.0242, 0.0098, 0.9632], ["O", 0.8963, 0.44, 0.7481], ["O", 0.7405, 0.027, 0.6961], ["O", 0.1722, 0.3322, 0.6468], ["O", 0.0983, 0.4987, 0.9172], ["O", 0.3058, 0.7918, 0.7076], ["Al", 0.2796, 0.1001, 0.8368], ["Al", 0.6675, 0.0109, 0.9467], ["O", 0.032, 0.2276, 0.9151], ["O", 0.4251, 0.4645, 0.7481], ["O", 0.33, 0.2729, 0.8558], ["Al", 0.7285, 0.0082, 0.7787], ["O", 0.8438, 0.1721, 0.647], ["Al", 0.7604, 0.7298, 0.8918], ["O", 0.1291, 0.0586, 0.8117], ["O", 0.3369, 0.4161, 0.9087], ["O", 0.7154, 0.8645, 0.7542], ["O", 0.9727, 0.6673, 0.7055], ["O", 0.8156, 0.6465, 0.6456], ["O", 0.4151, 0.1209, 0.8094], ["O", 0.5341, 0.5216, 0.9612], ["O", 0.6563, 0.6396, 0.7957], ["O", 0.8705, 0.5407, 0.8032], ["O", 0.9073, 0.8818, 0.909], ["Al", 0.719, 0.8752, 0.7161], ["Al", 0.5951, 0.5177, 0.7623], ["Al", 0.1884, 0.3657, 0.6846], ["O", 0.5058, 0.2447, 0.9079], ["Mg", 0.1324, 0.7055, 0.6774], ["O", 0.2803, 0.1548, 0.7595], ["Al", 0.4848, 0.7448, 0.8783], ["O", 0.8399, 0.6679, 0.9646], ["Al", 0.8145, 0.512, 0.7188], ["O", 0.9413, 0.7884, 0.807], ["O", 0.3531, 0.7213, 0.9044], ["O", 0.1209, 0.7086, 0.8434], ["O", 0.8137, 0.9409, 0.8043], ["O", 0.2003, 0.8422, 0.7833], ["O", 0.3447, 0.1677, 0.6464], ["Al", 0.3368, 0.9673, 0.7145], ["O", 0.5177, 0.0229, 0.9636], ["O", 0.5757, 0.8955, 0.8543], ["Al", 0.0248, 0.0391, 0.8894], ["O", 0.6437, 0.3368, 0.6458], ["O", 0.7636, 0.5792, 0.9094], ["O", 0.9262, 0.4398, 0.8583], ["O", 0.1708, 0.9527, 0.7054], ["O", 0.785, 0.3361, 0.6978], ["Al", 0.3727, 0.679, 0.7203], ["Mg", 0.1725, 0.0801, 0.6739], ["Al", 0.3764, 0.8583, 0.7741], ["O", 0.1027, 0.7479, 0.9054], ["Al", 0.2348, 0.5052, 0.7801], ["O", 0.3141, 0.1828, 0.9644], ["O", 0.0851, 0.9508, 0.8617], ["O", 0.8675, 0.8821, 0.6971], ["Al", 0.9867, 0.8345, 0.7159], ["O", 0.1672, 0.8448, 0.6469], ["O", 0.9778, 0.4717, 0.9654], ["Al", 0.2668, 0.3004, 0.7414], ["O", 0.7748, 0.6315, 0.7482], ["O", 0.1333, 0.3608, 0.753], ["O", 0.799, 0.1549, 0.7516], ["Mg", 0.0057, 0.8251, 0.9388], ["O", 0.9936, 0.9008, 0.7535], ["O", 0.1491, 0.3211, 0.965], ["Al", 0.8212, 0.7915, 0.7742], ["O", 0.1799, 0.4373, 0.8598], ["Al", 0.4777, 0.6613, 0.6676], ["Al", 0.7664, 0.6145, 0.8246], ["Mg", 0.6131, 0.7762, 0.8241], ["O", 0.4819, 0.1191, 0.6981], ["O", 0.656, 0.0548, 0.9105], ["O", 0.6574, 0.4906, 0.7005], ["Mg", 0.5127, 0.0292, 0.8347], ["O", 0.5159, 0.5276, 0.6479], ["O", 0.3557, 0.6843, 0.6453], ["O", 0.6688, 0.8362, 0.6467], ["O", 0.6051, 0.3497, 0.7671], ["Al", 0.3334, 0.4377, 0.8411], ["O", 0.0186, 0.3303, 0.6987], ["O", 0.6016, 0.7236, 0.9031], ["Mg", 0.4506, 0.6169, 0.9336], ["O", 0.7827, 0.7533, 0.8516], ["O", 0.1269, 0.5554, 0.8027], ["O", 0.9918, 0.0175, 0.6473], ["Al", 0.1437, 0.9856, 0.7777], ["O", 0.3042, 0.4294, 0.8037], ["O", 0.3212, 0.6618, 0.9611], ["O", 0.4583, 0.6182, 0.8494], ["O", 0.3368, 0.9931, 0.8593], ["O", 0.1665, 0.8085, 0.9609], ["O", 0.9971, 0.4913, 0.6485], ["Al", 0.8257, 0.9877, 0.666], ["Al", 0.0552, 0.6937, 0.8048], ["Al", 0.3629, 0.2718, 0.8949], ["O", 0.6533, 0.3503, 0.964], ["Al", 0.1697, 0.8464, 0.871], ["O", 0.6579, 0.8558, 0.9627], ["Al", 0.9519, 0.3354, 0.9384], ["Al", 0.785, 0.386, 0.7799]]}, "structure_after_r2scan": {"lattice_angstrom": [[9.228, 5.328, 0.0], [-9.228, 5.328, 0.0], [0.0, 0.0, 44.946]], "sites_fractional": [["Si", 0.0003, 0.4977, 0.6112], ["Si", 0.1664, 0.8354, 0.6114], ["Si", 0.9987, 0.0007, 0.6101], ["Si", 0.1681, 0.3328, 0.6107], ["Si", 0.3355, 0.6699, 0.6098], ["Si", 0.3338, 0.1649, 0.6096], ["Si", 0.5005, 0.5038, 0.6091], ["Si", 0.6659, 0.8325, 0.6093], ["Si", 0.5013, 0.0011, 0.609], ["Si", 0.665, 0.3339, 0.608], ["Si", 0.8323, 0.6651, 0.6099], ["Si", 0.8348, 0.1672, 0.6094], ["C", 0.1657, 0.6665, 0.5973], ["C", 0.3331, 0.9994, 0.5954], ["C", 0.1673, 0.1659, 0.5965], ["C", 0.3332, 0.5006, 0.5962], ["C", 0.5013, 0.8348, 0.5954], ["C", 0.4984, 0.3351, 0.5957], ["C", 0.6668, 0.6672, 0.5952], ["C", 0.8327, 0.0002, 0.5959], ["C", 0.6693, 0.1692, 0.5955], ["C", 0.8347, 0.499, 0.596], ["C", 0.9987, 0.8338, 0.5967], ["C", 0.0016, 0.3334, 0.5963], ["Si", 0.1662, 0.6665, 0.5545], ["Si", 0.3327, 0.9994, 0.5538], ["Si", 0.1668, 0.1662, 0.554], ["Si", 0.3333, 0.5, 0.5539], ["Si", 0.5001, 0.8336, 0.5536], ["Si", 0.4993, 0.3337, 0.5535], ["Si", 0.6666, 0.6668, 0.5536], ["Si", 0.833, 0.9998, 0.5537], ["Si", 0.6675, 0.1673, 0.5535], ["Si", 0.834, 0.4997, 0.5539], ["Si", 0.9998, 0.8334, 0.5543], ["Si", 0.0003, 0.3336, 0.554], ["C", 0.1667, 0.5, 0.5398], ["C", 0.3333, 0.8333, 0.5398], ["C", 0.1667, 1.0, 0.5398], ["C", 0.3333, 0.3333, 0.5398], ["C", 0.5, 0.6667, 0.5398], ["C", 0.5, 0.1667, 0.5398], ["C", 0.6667, 0.5, 0.5398], ["C", 0.8333, 0.8333, 0.5398], ["C", 0.6667, 1.0, 0.5398], ["C", 0.8333, 0.3333, 0.5398], ["C", 0.0, 0.6667, 0.5398], ["C", 0.0, 0.1667, 0.5398], ["Si", 0.1667, 0.5, 0.4977], ["Si", 0.3333, 0.8333, 0.4977], ["Si", 0.1667, 1.0, 0.4977], ["Si", 0.3333, 0.3333, 0.4977], ["Si", 0.5, 0.6667, 0.4977], ["Si", 0.5, 0.1667, 0.4977], ["Si", 0.6667, 0.5, 0.4977], ["Si", 0.8333, 0.8333, 0.4977], ["Si", 0.6667, 1.0, 0.4977], ["Si", 0.8333, 0.3333, 0.4977], ["Si", 0.0, 0.6667, 0.4977], ["Si", 0.0, 0.1667, 0.4977], ["C", 0.1667, 0.6667, 0.4836], ["C", 0.3333, 0.0, 0.4836], ["C", 0.1667, 0.1667, 0.4836], ["C", 0.3333, 0.5, 0.4836], ["C", 0.5, 0.8333, 0.4836], ["C", 0.5, 0.3333, 0.4836], ["C", 0.6667, 0.6667, 0.4836], ["C", 0.8333, 0.0, 0.4836], ["C", 0.6667, 0.1667, 0.4836], ["C", 0.8333, 0.5, 0.4836], ["C", 0.0, 0.8333, 0.4836], ["C", 0.0, 0.3333, 0.4836], ["Si", 0.1667, 0.6667, 0.4416], ["Si", 0.3333, 0.0, 0.4416], ["Si", 0.1667, 0.1667, 0.4416], ["Si", 0.3333, 0.5, 0.4416], ["Si", 0.5, 0.8333, 0.4416], ["Si", 0.5, 0.3333, 0.4416], ["Si", 0.6667, 0.6667, 0.4416], ["Si", 0.8333, 0.0, 0.4416], ["Si", 0.6667, 0.1667, 0.4416], ["Si", 0.8333, 0.5, 0.4416], ["Si", 0.0, 0.8333, 0.4416], ["Si", 0.0, 0.3333, 0.4416], ["C", 1.0, 0.5, 0.4278], ["C", 0.1667, 0.8333, 0.4278], ["C", 0.0, 0.0, 0.4278], ["C", 0.1667, 0.3333, 0.4278], ["C", 0.3333, 0.6667, 0.4278], ["C", 0.3333, 0.1667, 0.4278], ["C", 0.5, 0.5, 0.4278], ["C", 0.6667, 0.8333, 0.4278], ["C", 0.5, 1.0, 0.4278], ["C", 0.6667, 0.3333, 0.4278], ["C", 0.8333, 0.6667, 0.4278], ["C", 0.8333, 0.1667, 0.4278], ["Si", 1.0, 0.5, 0.3856], ["Si", 0.1667, 0.8333, 0.3856], ["Si", 0.0, 0.0, 0.3856], ["Si", 0.1667, 0.3333, 0.3856], ["Si", 0.3333, 0.6667, 0.3856], ["Si", 0.3333, 0.1667, 0.3856], ["Si", 0.5, 0.5, 0.3856], ["Si", 0.6667, 0.8333, 0.3856], ["Si", 0.5, 1.0, 0.3856], ["Si", 0.6667, 0.3333, 0.3856], ["Si", 0.8333, 0.6667, 0.3856], ["Si", 0.8333, 0.1667, 0.3856], ["C", 0.1667, 0.6667, 0.3716], ["C", 0.3333, 0.0, 0.3716], ["C", 0.1667, 0.1667, 0.3716], ["C", 0.3333, 0.5, 0.3716], ["C", 0.5, 0.8333, 0.3716], ["C", 0.5, 0.3333, 0.3716], ["C", 0.6667, 0.6667, 0.3716], ["C", 0.8333, 0.0, 0.3716], ["C", 0.6667, 0.1667, 0.3716], ["C", 0.8333, 0.5, 0.3716], ["C", 0.0, 0.8333, 0.3716], ["C", 0.0, 0.3333, 0.3716], ["H", 0.1667, 0.6667, 0.3478], ["H", 0.3333, 0.0, 0.3478], ["H", 0.1667, 0.1667, 0.3478], ["H", 0.3333, 0.5, 0.3478], ["H", 0.5, 0.8333, 0.3478], ["H", 0.5, 0.3333, 0.3478], ["H", 0.6667, 0.6667, 0.3478], ["H", 0.8333, 0.0, 0.3478], ["H", 0.6667, 0.1667, 0.3478], ["H", 0.8333, 0.5, 0.3478], ["H", 0.0, 0.8333, 0.3478], ["H", 0.0, 0.3333, 0.3478], ["Si", 0.9958, 0.4937, 0.9999], ["Si", 0.1679, 0.8267, 0.9978], ["Si", 0.0022, 0.9989, 0.9996], ["Si", 0.1628, 0.3306, 0.0006], ["Si", 0.3284, 0.663, 0.9979], ["Si", 0.3262, 0.1689, 0.0007], ["Si", 0.505, 0.5015, 0.9986], ["Si", 0.6648, 0.8335, 0.9994], ["Si", 0.5006, 0.0004, 0.0007], ["Si", 0.6661, 0.3353, 0.0009], ["Si", 0.8361, 0.6676, 0.0011], ["Si", 0.8349, 0.1664, 0.001], ["C", 0.1646, 0.6621, 0.0134], ["C", 0.3321, 0.0002, 0.0124], ["C", 0.1631, 0.1657, 0.0152], ["C", 0.3351, 0.4993, 0.012], ["C", 0.4962, 0.8308, 0.0133], ["C", 0.498, 0.333, 0.014], ["C", 0.6678, 0.6684, 0.0135], ["C", 0.8337, 0.9982, 0.0135], ["C", 0.6676, 0.1679, 0.0141], ["C", 0.8325, 0.4996, 0.0145], ["C", 0.0035, 0.8331, 0.0133], ["C", 0.9988, 0.3312, 0.015], ["Si", 0.1664, 0.6659, 0.0555], ["Si", 0.3327, 0.9996, 0.0554], ["Si", 0.1658, 0.1664, 0.0565], ["Si", 0.334, 0.5001, 0.0552], ["Si", 0.4987, 0.8323, 0.0556], ["Si", 0.4994, 0.3336, 0.056], ["Si", 0.6666, 0.6671, 0.0558], ["Si", 0.8337, 0.9995, 0.0558], ["Si", 0.667, 0.1672, 0.0562], ["Si", 0.8333, 0.4998, 0.0562], ["Si", 0.001, 0.8333, 0.0556], ["Si", 0.9997, 0.3328, 0.0564], ["C", 0.1667, 0.5, 0.0699], ["C", 0.3333, 0.8333, 0.0699], ["C", 0.1667, 1.0, 0.0699], ["C", 0.3333, 0.3333, 0.0699], ["C", 0.5, 0.6667, 0.0699], ["C", 0.5, 0.1667, 0.0699], ["C", 0.6667, 0.5, 0.0699], ["C", 0.8333, 0.8333, 0.0699], ["C", 0.6667, 1.0, 0.0699], ["C", 0.8333, 0.3333, 0.0699], ["C", 0.0, 0.6667, 0.0699], ["C", 0.0, 0.1667, 0.0699], ["Si", 0.1667, 0.5, 0.112], ["Si", 0.3333, 0.8333, 0.112], ["Si", 0.1667, 1.0, 0.112], ["Si", 0.3333, 0.3333, 0.112], ["Si", 0.5, 0.6667, 0.112], ["Si", 0.5, 0.1667, 0.112], ["Si", 0.6667, 0.5, 0.112], ["Si", 0.8333, 0.8333, 0.112], ["Si", 0.6667, 1.0, 0.112], ["Si", 0.8333, 0.3333, 0.112], ["Si", 0.0, 0.6667, 0.112], ["Si", 0.0, 0.1667, 0.112], ["C", 0.1667, 0.6667, 0.1261], ["C", 0.3333, 0.0, 0.1261], ["C", 0.1667, 0.1667, 0.1261], ["C", 0.3333, 0.5, 0.1261], ["C", 0.5, 0.8333, 0.1261], ["C", 0.5, 0.3333, 0.1261], ["C", 0.6667, 0.6667, 0.1261], ["C", 0.8333, 0.0, 0.1261], ["C", 0.6667, 0.1667, 0.1261], ["C", 0.8333, 0.5, 0.1261], ["C", 0.0, 0.8333, 0.1261], ["C", 0.0, 0.3333, 0.1261], ["Si", 0.1667, 0.6667, 0.1681], ["Si", 0.3333, 0.0, 0.1681], ["Si", 0.1667, 0.1667, 0.1681], ["Si", 0.3333, 0.5, 0.1681], ["Si", 0.5, 0.8333, 0.1681], ["Si", 0.5, 0.3333, 0.1681], ["Si", 0.6667, 0.6667, 0.1681], ["Si", 0.8333, 0.0, 0.1681], ["Si", 0.6667, 0.1667, 0.1681], ["Si", 0.8333, 0.5, 0.1681], ["Si", 0.0, 0.8333, 0.1681], ["Si", 0.0, 0.3333, 0.1681], ["C", 1.0, 0.5, 0.1819], ["C", 0.1667, 0.8333, 0.1819], ["C", 0.0, 0.0, 0.1819], ["C", 0.1667, 0.3333, 0.1819], ["C", 0.3333, 0.6667, 0.1819], ["C", 0.3333, 0.1667, 0.1819], ["C", 0.5, 0.5, 0.1819], ["C", 0.6667, 0.8333, 0.1819], ["C", 0.5, 1.0, 0.1819], ["C", 0.6667, 0.3333, 0.1819], ["C", 0.8333, 0.6667, 0.1819], ["C", 0.8333, 0.1667, 0.1819], ["Si", 1.0, 0.5, 0.2241], ["Si", 0.1667, 0.8333, 0.2241], ["Si", 0.0, 0.0, 0.2241], ["Si", 0.1667, 0.3333, 0.2241], ["Si", 0.3333, 0.6667, 0.2241], ["Si", 0.3333, 0.1667, 0.2241], ["Si", 0.5, 0.5, 0.2241], ["Si", 0.6667, 0.8333, 0.2241], ["Si", 0.5, 1.0, 0.2241], ["Si", 0.6667, 0.3333, 0.2241], ["Si", 0.8333, 0.6667, 0.2241], ["Si", 0.8333, 0.1667, 0.2241], ["C", 0.1667, 0.6667, 0.2381], ["C", 0.3333, 0.0, 0.2381], ["C", 0.1667, 0.1667, 0.2381], ["C", 0.3333, 0.5, 0.2381], ["C", 0.5, 0.8333, 0.2381], ["C", 0.5, 0.3333, 0.2381], ["C", 0.6667, 0.6667, 0.2381], ["C", 0.8333, 0.0, 0.2381], ["C", 0.6667, 0.1667, 0.2381], ["C", 0.8333, 0.5, 0.2381], ["C", 0.0, 0.8333, 0.2381], ["C", 0.0, 0.3333, 0.2381], ["H", 0.1667, 0.6667, 0.2619], ["H", 0.3333, 0.0, 0.2619], ["H", 0.1667, 0.1667, 0.2619], ["H", 0.3333, 0.5, 0.2619], ["H", 0.5, 0.8333, 0.2619], ["H", 0.5, 0.3333, 0.2619], ["H", 0.6667, 0.6667, 0.2619], ["H", 0.8333, 0.0, 0.2619], ["H", 0.6667, 0.1667, 0.2619], ["H", 0.8333, 0.5, 0.2619], ["H", 0.0, 0.8333, 0.2619], ["H", 0.0, 0.3333, 0.2619], ["O", 0.3371, 0.6562, 0.7591], ["O", 0.513, 0.0221, 0.6444], ["Al", 0.501, 0.1598, 0.662], ["O", 0.4334, 0.9916, 0.7504], ["Al", 0.1461, 0.1692, 0.9434], ["Al", 0.4487, 0.1496, 0.7722], ["Mg", 0.474, 0.1633, 0.9483], ["O", 0.8285, 0.1591, 0.9636], ["O", 0.2147, 0.2182, 0.703], ["O", 0.5447, 0.727, 0.7029], ["Al", 0.9586, 0.2907, 0.7375], ["Al", 0.7598, 0.3213, 0.8393], ["O", 0.3118, 0.5215, 0.693], ["Al", 0.1665, 0.3774, 0.8982], ["Al", 0.6672, 0.5016, 0.6634], ["O", 0.9297, 0.0328, 0.8595], ["Al", 0.095, 0.4973, 0.8413], ["Mg", 0.9247, 0.5076, 0.8974], ["O", 0.5429, 0.8977, 0.7937], ["Al", 0.6946, 0.5112, 0.9459], ["O", 0.7482, 0.2255, 0.8058], ["Mg", 0.665, 0.1237, 0.7148], ["Al", 0.2147, 0.6702, 0.9291], ["O", 0.6753, 0.4243, 0.8433], ["Al", 0.6538, 0.1922, 0.8991], ["Mg", 0.7536, 0.0301, 0.8722], ["O", 0.8149, 0.3168, 0.9162], ["O", 0.1927, 0.0999, 0.9097], ["O", 0.6692, 0.1623, 0.8614], ["Al", 0.9499, 0.914, 0.8315], ["Al", 0.9009, 0.3215, 0.6708], ["O", 0.0227, 0.0029, 0.9631], ["O", 0.894, 0.4127, 0.7473], ["O", 0.742, 0.0097, 0.6965], ["O", 0.1698, 0.3276, 0.6465], ["O", 0.1011, 0.4798, 0.9166], ["O", 0.304, 0.7718, 0.7071], ["Al", 0.281, 0.0723, 0.8363], ["Al", 0.6686, 0.002, 0.9475], ["O", 0.0307, 0.2118, 0.9158], ["O", 0.4249, 0.4352, 0.7475], ["O", 0.329, 0.2453, 0.8554], ["Al", 0.7284, 0.9802, 0.7781], ["O", 0.8426, 0.1637, 0.6468], ["Al", 0.7616, 0.7035, 0.8911], ["O", 0.13, 0.0312, 0.8113], ["O", 0.3333, 0.3892, 0.9089], ["O", 0.7145, 0.8379, 0.7534], ["O", 0.9711, 0.6455, 0.7047], ["O", 0.814, 0.6418, 0.6455], ["O", 0.4155, 0.0941, 0.8087], ["O", 0.535, 0.5153, 0.9615], ["O", 0.6562, 0.6117, 0.7953], ["O", 0.871, 0.5134, 0.8027], ["O", 0.9083, 0.8556, 0.9082], ["Al", 0.7191, 0.8541, 0.7153], ["Al", 0.5946, 0.4906, 0.7617], ["Al", 0.1851, 0.3445, 0.6845], ["O", 0.5033, 0.2186, 0.9073], ["Mg", 0.132, 0.6923, 0.6762], ["O", 0.2797, 0.1271, 0.7587], ["Al", 0.4881, 0.7188, 0.8776], ["O", 0.8382, 0.6618, 0.9645], ["Al", 0.8123, 0.4902, 0.7182], ["O", 0.9412, 0.7605, 0.8065], ["O", 0.3575, 0.6971, 0.9039], ["O", 0.1232, 0.6815, 0.8427], ["O", 0.814, 0.9118, 0.8035], ["O", 0.2002, 0.8163, 0.783], ["O", 0.345, 0.1617, 0.6467], ["Al", 0.3367, 0.9474, 0.7144], ["O", 0.5199, 0.017, 0.9638], ["O", 0.5814, 0.8704, 0.8539], ["Al", 0.0283, 0.0069, 0.8878], ["O", 0.6425, 0.3319, 0.6456], ["O", 0.7636, 0.5552, 0.9095], ["O", 0.9274, 0.4152, 0.8582], ["O", 0.1694, 0.9301, 0.7056], ["O", 0.7791, 0.3175, 0.6967], ["Al", 0.3697, 0.6589, 0.72], ["Mg", 0.1677, 0.0495, 0.6727], ["Al", 0.376, 0.8331, 0.774], ["O", 0.1087, 0.7275, 0.9051], ["Al", 0.2356, 0.4787, 0.7796], ["O", 0.3139, 0.179, 0.964], ["O", 0.0882, 0.9213, 0.8608], ["O", 0.8681, 0.862, 0.6967], ["Al", 0.9849, 0.8118, 0.7156], ["O", 0.1636, 0.8419, 0.6472], ["O", 0.9816, 0.4672, 0.9646], ["Al", 0.2662, 0.273, 0.7405], ["O", 0.775, 0.6045, 0.7482], ["O", 0.1334, 0.3339, 0.7527], ["O", 0.8002, 0.13, 0.7518], ["Mg", 0.0089, 0.8168, 0.94], ["O", 0.9922, 0.8748, 0.7534], ["O", 0.1418, 0.311, 0.9646], ["Al", 0.8204, 0.7648, 0.7739], ["O", 0.1804, 0.4114, 0.8593], ["Al", 0.469, 0.645, 0.6676], ["Al", 0.767, 0.5864, 0.824], ["Mg", 0.6147, 0.7479, 0.8237], ["O", 0.4792, 0.1033, 0.6985], ["O", 0.6553, 0.0312, 0.9106], ["O", 0.6561, 0.4746, 0.7001], ["Mg", 0.5178, 0.0057, 0.8345], ["O", 0.515, 0.5206, 0.6475], ["O", 0.3517, 0.6764, 0.6457], ["O", 0.6698, 0.8313, 0.6462], ["O", 0.6055, 0.3227, 0.7665], ["Al", 0.3336, 0.4108, 0.8407], ["O", 0.0159, 0.3128, 0.6986], ["O", 0.6042, 0.6987, 0.9027], ["Mg", 0.4539, 0.6086, 0.9338], ["O", 0.785, 0.7259, 0.8511], ["O", 0.1259, 0.5273, 0.8019], ["O", 0.9907, 0.0101, 0.647], ["Al", 0.1435, 0.9585, 0.7773], ["O", 0.3051, 0.4045, 0.8034], ["O", 0.3208, 0.6547, 0.961], ["O", 0.4603, 0.5907, 0.8492], ["O", 0.3403, 0.9662, 0.8585], ["O", 0.1677, 0.809, 0.9615], ["O", 0.9953, 0.4835, 0.6485], ["Al", 0.8249, 0.9774, 0.6655], ["Al", 0.0553, 0.6662, 0.8042], ["Al", 0.361, 0.2468, 0.8946], ["O", 0.6528, 0.3434, 0.9641], ["Al", 0.1746, 0.8193, 0.8702], ["O", 0.6566, 0.8463, 0.9631], ["Al", 0.9574, 0.3219, 0.9393], ["Al", 0.7852, 0.3588, 0.7796]]}, "definitions": "The barrier for holes is the channel's valence edge less the insulator's, and that for electrons is the insulator's conduction edge less the channel's. By our own rule, the glass's valence edge passes over one filled level for every 20 anions, which in oxides usually puts it 0.2 to 0.7 eV under the highest, and with nitrogen can put it further. Its conduction edge passes over up to as many empty levels that are spread over fewer than ten atoms.", "run_times": ["r²SCAN and HSE06 on the channel's crystal (8 atoms): 8 s on 16 vCPUs (Intel Xeon).", "melt, quench and vibrations of the glass with PET-MAD, 6 runs (120 atoms): 1,024 to 1,135 s each on 4 vCPUs (Intel Xeon).", "r²SCAN relaxation of the glass in the DFT code, 6 runs (120 atoms): 125 to 513 s each on 16 vCPUs (AMD EPYC, Intel Xeon).", "levels of the glass in the DFT code, once with HSE06 and twice with dielectric-dependent PBE0, 6 runs (120 atoms): 179 to 343 s each on 16 vCPUs (AMD EPYC, Intel Xeon).", "melt and quench of the insulator on the channel with PET-MAD, 10 runs (300 atoms): 950 to 1,777 s each on 16 vCPUs (AMD EPYC, Intel Xeon).", "r²SCAN relaxation of the stack in the DFT code, 10 runs (396 atoms): 153 to 339 s each on 16 vCPUs (Intel Xeon)."]}